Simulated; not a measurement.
{"formula": "Y3IrAg2", "space_group": "Cmmm", "property": "optical response and colour of a metal", "method": {"name": "r²SCAN", "program": "dft", "known_error": "In our tests on 21 metals, its reflectance near 633 nm missed the measured one by 4 percentage points in the median, but by 19 to 28 in copper, TiN and AuAl₂, and in an earlier test by 38 in VN."}, "notes": ["The spectrum is that of independent particles, without local fields or spin–orbit coupling. The free electrons' damping isn't calculated, but taken as 0.1 eV. The transitions between bands are smeared by 0.1 eV, and their lifetimes, which would smooth peaks and dips, are left out.", "A reflectance is a flat surface's at normal incidence, and the colour is that of its mirror reflection in daylight. They and ε are means over polarisations. The film is free-standing and has that mean ε, and the sunlight is AM1.5G. The sphere is far smaller than the wavelength, and a value for a range is a mean over photon energy.", "r²SCAN puts the filled d bands of Ag too high, so any transitions from them begin too low, in a true metal by some tenths of an eV.", "The lowest plasmon is taken as the first energy at which ε₁ rises through zero with an ε₂ under 2, or under 5 if that zero is sharp. The strongest peak of energy loss can lie far higher. Over 8 eV ε₁ often grazes zero, so the plasmon can be many eV wide, and another zero could have counted. Its energy hasn't been tested against measurement."], "values": {"unscreened_plasma_energy_of_free_electrons_eV": 4.27, "least_unscreened_plasma_energy_over_polarisations_eV": 3.99, "polarisation_of_plasmon_and_onset": "along a", "lowest_plasmon_eV": 11.75, "interband_onset_eV": null, "reflectance_percent": {"450 nm": 36, "550 nm": 43, "633 nm": 51, "650 nm": 51}, "permittivity_at_633_nm": {"ε1": -3.4, "ε2": 10}, "interband_ε2": {"0.5 eV": 75, "0.75 eV": 30, "1 eV": 17, "1.25 eV": 13, "1.5 eV": 9.7, "2 eV": 9.5, "3 eV": 7.8, "5 eV": 9.6}, "plasmonic_quality_−ε1/ε2_at_633_nm": 0.33, "colour_CIELAB": {"L*": 72, "a*": 5, "b*": 9, "C*": 10}, "sunlight_absorbed_by_an_opaque_piece_percent": 41, "daylight_through_a_10_nm_film_percent": 45, "width_of_hyperbolic_range_eV": 0.0, "absorption_of_a_small_sphere_in_water_um2_per_um3": {"400 to 700 nm": 26, "700 to 1350 nm": 8.8}, "mean_interband_ε2_from_800_to_2500_nm": 24}, "structure": {"cell": {"a": 4.998, "b": 14.931, "c": 7.213}, "sites": [["Y", "4k", 0, 0, 0.237], ["Y", "8n", 0, 0.3283, 0.2322], ["Ir", "4i", 0, 0.1632, 0], ["Ag", "2b", 0.5, 0, 0], ["Ag", "2c", 0.5, 0, 0.5], ["Ag", "4j", 0, 0.1668, 0.5]], "relaxed_in": "r²SCAN", "starting_structure": "a guess, made by putting other elements into another crystal's structure, and relaxing or resizing it with learned potentials"}, "ground_state": {"method": "r²SCAN", "program": "dft", "energy_above_hull_meV_per_atom": 10, "magnetic_order": "none"}, "notes_on_the_results": {"notes": ["The free electrons' plasma energy is 4.27 eV (4.5 along a, 4.0 along b and 4.3 along c). The plasmon is given for light polarised along a, where the crystal conducts best. That polarisation's ε₁ first rises through zero at 2.42 eV, but with an ε₂ of 7.8 that is too damped to count as a plasmon. The lowest zero that is sharp, or has little loss, is the plasmon at 11.75 eV.", "Up to 8 eV, the mean ε₂ of the transitions between bands has a local peak of 10 at 4.8 eV. For light polarised along a, the ε₂ of the transitions between bands is already over 1 at 0.3 eV, the lowest energy that is looked at, so no onset is given. A clear window, in which it stays under 1 just above the plasmon, is looked for only where the plasmon lies under 5 eV.", "At 633 nm, depending on the polarisation, it reflects 52% along a, 52% along b and 48% along c, a contrast of 4 points.", "The absorption of a small sphere of it in water has no strong, clear peak between 0.5 and 5 eV. The sphere's plasmon needs ε₁ near −3.5 and a small ε₂."]}, "run_times": {"this_property": ["r²SCAN single point with independent-particle optics (12 atoms, 216 k-points, 108-point k-mesh for the optics, 207 bands, k·p interpolation between the k-points): 2.4 min on 4 vCPUs (AMD EPYC)."]}}